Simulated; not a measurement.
{"guest": "N", "face": "ZrSi₂(021)", "about": "N on the face and between the atoms under it. That bears on whether it gathers at the face of a growing film of ZrSi2, or is buried in it. The face was cut from the crystal with a = 3.70, b = 14.79, c = 3.67 Å, with Si outermost.", "coverage": "1 N atom in the cell, or 1.6 on each nm²", "method": "Plane-wave PAW DFT in VASP 6.6.1, with its usual datasets at 450 eV. rev-vdW-DF2 made the structures, from the proposals of the learned potential PET-MAD. RPBE, BEEF-vdW and r²SCAN+rVV10 are single points on those, with all lengths scaled to each one's own lattice. The face is an ideal one, in a small cell with no other defect, and energies are electronic unless they say otherwise. The slab is Zr16Si32, 12.2 Å thick with its lowest 16 atoms held, in a cell of 0.61 nm² by 25.7 Å. Its k-mesh is 3×3 for structures and 4×5 shifted for energies, which are extrapolated from a Gaussian smearing of 0.2 eV, and have a dipole correction. The slab's runs have no spin, and each state was tested for a magnet from one start in rev-vdW-DF2. Against rev-vdW-DF2's, lengths are +0.7% in RPBE, +0.0% in BEEF-vdW, -0.2% in r²SCAN+rVV10. A depth is measured from the surface that a ball of radius 4 Å traces as it rolls over the film's nuclei. An atom is on the face where that is negative, shallow down to 2.58 Å, and deep from there to 5.16 Å.", "search": "PET-MAD relaxed 224 starts of the atom, on the face and under it, and found 59 minima that leave the other atoms on their sites. DFT relaxed the lowest few of each zone, and also started in up to three shallow holes where PET-MAD has no minimum. A zone's state is the lowest that ended there. Any structure in which whole planes of the film had slid was set aside, even if lower, since these values are for the unfaulted film. PET-MAD then tried 96 bands between near minima, and 48 pushes of the atom. A top is the highest saddle that DFT converged on the lowest route that was found between two states, and was followed down on both sides. A route may begin at any site on the face whose depth is less than −0.8 Å, since moves along the face are taken to be easier. A lower state or route may exist, and a hop this near the face needn't have the bulk's barrier. Last, as a test, each buried state with a film atom over 0.6 Å off its clean site was shaken at random, by about 0.08 Å an atom, and relaxed again. One such shake can miss an unstable state.", "known_errors": ["Our check against measurements, mostly quoted ones, had only lone atoms in pure metals, with no halogen and only two on a lattice site. It added the interstitials' zero-point energies. For the deepest H's energy against the enthalpy of solution in the bulk, in 14 cases (H), rev-vdW-DF2 was off by a mean 0.11 eV (24% of their mean size), and by 21% in the changes between them, which met our mark. The first figure is 42% in RPBE, 52% in BEEF-vdW and 23% in r²SCAN+rVV10. For the face's state against the deepest, beside the enthalpy of segregation, in 15 cases (C, S, Si and H), rev-vdW-DF2 was off by a mean 0.29 eV (23% of their mean size), and by 56% in the changes between them, which missed our mark. The first figure is 25% in RPBE, 25% in BEEF-vdW and 30% in r²SCAN+rVV10. Those on a lattice site were off by 0.70 eV (50%) and 0.75 eV (79%), against measurements that we had marked beforehand as weak.", "For the barriers against measured ones, most of which are of diffusion in the bulk and were set beside the inner hop's, in 15 cases (C, H, N and O), rev-vdW-DF2 was off by a mean 0.24 eV (18% of their mean size), and by 34% in the changes between them, which missed our mark. The first figure is 17% in RPBE, 19% in BEEF-vdW and 19% in r²SCAN+rVV10.", "In random samples, the differences between a case's states and tops moved by a mean 0.01 eV (1% of their mean size) and at most 0.10 eV, in 174 cases, with two more k-points each way in rev-vdW-DF2. Lone atoms' formation energies then moved by a mean 0.01 eV (1% of their mean size) and at most 0.14 eV, in 171 cases. The Bader charges' grid wasn't tested.", "Our DFT code, a second code with its own datasets, differed on the energies between states and tops by a mean 0.02 eV (1% of their mean size) and at most 0.14 eV, in 122 cases, and in r²SCAN+rVV10 by a mean 0.02 eV (1% of their mean size) and at most 0.15 eV, in 122 cases. It didn't repeat the formation energies.", "On lattice sites, a larger slab moved those differences in rev-vdW-DF2 by a mean 0.11 eV (13% of their mean size) and at most 0.53 eV, in 18 cases, and the formation energies by a mean 0.09 eV (5% of their mean size) and at most 0.59 eV, in 20 cases.", "Between the atoms, a larger slab moved those differences in rev-vdW-DF2 by a mean 0.08 eV (4% of their mean size) and at most 0.37 eV, in 9 cases, and the formation energies by a mean 0.05 eV (4% of their mean size) and at most 0.20 eV, in 9 cases.", "With three times the starts, on the same potential, 1 of 119 states and 1 of 15 tops were new or over 0.05 eV lower."], "states": {"on the face": {"formation_energy_eV": {"from": "NH3 less 3/2 H2, in the gas", "rev-vdW-DF2": -0.32, "RPBE": 0.16, "BEEF-vdW": -0.14, "r²SCAN+rVV10": -0.19, "range": "0.48 eV, 237% of their mean size", "signs": "differ"}, "in_rev-vdW-DF2": {"depth_Å": -0.58, "height_over_the_clean_face's_outermost_atoms_Å": 0.23, "nearest_neighbours_Å": {"Si": [1.78, 1.78], "Zr": [2.26, 2.35]}, "bader_charge_e": -2.02, "largest_move_of_a_film_atom_Å": 0.16, "strain_energy_of_the_film_without_its_guests_on_the_structures_mesh_eV": 0.2, "wavenumbers_cm-1": "318 359 728", "it_and_its_neighbours_Å": "N 0.00 0.00 0.23; Si -0.53 1.70 0.13; Si 0.24 -1.76 0.13; Zr 1.60 0.35 -1.32; Zr -1.88 -0.42 -1.11"}}, "shallow": {"formation_energy_eV": {"from": "NH3 less 3/2 H2, in the gas", "rev-vdW-DF2": 0.78, "RPBE": 1.31, "BEEF-vdW": 0.96, "r²SCAN+rVV10": 1.02, "range": "0.53 eV, 52% of their mean size", "signs": "agree"}, "energy_over_that_on_the_face_eV": {"rev-vdW-DF2": 1.09, "RPBE": 1.15, "BEEF-vdW": 1.09, "r²SCAN+rVV10": 1.21, "range": "0.12 eV, 11% of their mean size", "signs": "agree"}, "in_rev-vdW-DF2": {"depth_Å": 0.4, "height_over_the_clean_face's_outermost_atoms_Å": -0.62, "nearest_neighbours_Å": {"Si": [1.8, 1.84], "Zr": [2.43]}, "bader_charge_e": -2.04, "largest_move_of_a_film_atom_Å": 1.41, "strain_energy_of_the_film_without_its_guests_on_the_structures_mesh_eV": 1.71, "wavenumbers_cm-1": "238 316 610", "it_and_its_neighbours_Å": "N 0.00 0.00 -0.62; Si -0.36 0.92 0.89; Si -0.42 -0.20 -2.40; Zr 1.22 1.99 -1.31"}}, "deep": {"formation_energy_eV": {"from": "NH3 less 3/2 H2, in the gas", "rev-vdW-DF2": 1.84, "RPBE": 2.37, "BEEF-vdW": 2.13, "r²SCAN+rVV10": 2.06, "range": "0.53 eV, 25% of their mean size", "signs": "agree"}, "energy_over_that_on_the_face_eV": {"rev-vdW-DF2": 2.16, "RPBE": 2.2, "BEEF-vdW": 2.27, "r²SCAN+rVV10": 2.25, "range": "0.11 eV, 5% of their mean size", "signs": "agree"}, "in_rev-vdW-DF2": {"depth_Å": 3.12, "height_over_the_clean_face's_outermost_atoms_Å": -3.95, "nearest_neighbours_Å": {"Si": [1.73, 1.84], "Zr": [2.13, 2.15]}, "bader_charge_e": -2.05, "largest_move_of_a_film_atom_Å": 0.29, "strain_energy_of_the_film_without_its_guests_on_the_structures_mesh_eV": 0.74, "wavenumbers_cm-1": "322 578 708", "it_and_its_neighbours_Å": "N 0.00 0.00 -3.95; Si 1.64 0.24 -3.46; Si -1.64 -0.38 -3.21; Zr -0.84 1.85 -4.62; Zr 0.04 -2.04 -4.61"}}}, "barriers": {"rates": "By transition-state theory for one atom, at kT/h over the highest in free energy of the top and the two states, with no tunnelling or count of equivalent paths. Only that atom vibrates, harmonically and as in rev-vdW-DF2, with modes under 50 cm⁻¹ raised to that. At a top it has the two modes across its own motion.", "°C": [200, 300, 400], "from the face to the shallow state": {"route": "PET-MAD's route has 1 saddle. DFT tried the tops of 3 routes.", "inward": {"barrier_eV": {"rev-vdW-DF2": 1.46, "RPBE": 1.4, "BEEF-vdW": 1.42, "r²SCAN+rVV10": 1.62, "range": "0.22 eV, 15% of their mean size"}, "rev-vdW-DF2_zero_point_change_to_the_top_eV": -0.03, "rev-vdW-DF2_prefactor_at_300_°C_per_s": "7.0e+12", "log10_rate_constant_per_s": {"rev-vdW-DF2": [-2.4, 0.3, 2.2], "RPBE": [-1.8, 0.8, 2.6], "BEEF-vdW": [-2.0, 0.6, 2.4], "r²SCAN+rVV10": [-4.1, -1.1, 1.0], "range": [2.3, 1.9, 1.6]}}, "outward": {"barrier_eV": {"rev-vdW-DF2": 0.37, "RPBE": 0.25, "BEEF-vdW": 0.33, "r²SCAN+rVV10": 0.4, "range": "0.15 eV, 44% of their mean size"}, "rev-vdW-DF2_zero_point_change_to_the_top_eV": -0.01, "rev-vdW-DF2_prefactor_at_300_°C_per_s": "4.9e+12", "log10_rate_constant_per_s": {"rev-vdW-DF2": [8.9, 9.6, 10.1], "RPBE": [10.1, 10.6, 10.9], "BEEF-vdW": [9.3, 9.9, 10.4], "r²SCAN+rVV10": [8.5, 9.3, 9.8], "range": [1.6, 1.3, 1.1]}}, "top_in_rev-vdW-DF2": {"depth_Å": -0.3, "height_over_the_clean_face's_outermost_atoms_Å": -0.1, "nearest_neighbours_Å": {"Si": [1.74], "Zr": [2.21, 2.27]}, "bader_charge_e": -1.74, "largest_move_of_a_film_atom_Å": 1.53, "strain_energy_of_the_film_without_its_guests_on_the_structures_mesh_eV": 1.69, "wavenumbers_cm-1": "372 586", "it_and_its_neighbours_Å": "N 0.00 0.00 -0.10; Si 0.64 1.21 0.97; Zr -1.39 1.39 -1.13; Zr -0.53 -2.00 -1.04"}, "minima_on_its_two_sides_in_rev-vdW-DF2": {"outer": {"is": "on the face", "depth_Å": -1.24, "eV_against_the_top_on_the_structures_mesh": -1.08}, "inner": {"is": "shallow", "depth_Å": 0.4, "eV_against_the_top_on_the_structures_mesh": -0.38}}}, "from the shallow state to the deep state": {"route": "PET-MAD's route has 7 saddles, of which DFT tried the highest 4.", "inward": {"no_single_barrier_or_rate": "In rev-vdW-DF2 on the structures' mesh, the route passes a minimum 0.69 eV under this state, at a depth of -1.2 Å, from which it has to climb 2.25 eV. That minimum would hold the atom, and the top's height wouldn't give the time that this way takes.", "top_over_this_state_eV": {"rev-vdW-DF2": 1.55, "RPBE": 1.53, "BEEF-vdW": 1.64, "r²SCAN+rVV10": 1.54, "range": "0.11 eV, 7% of their mean size"}}, "outward": {"no_single_barrier_or_rate": "In rev-vdW-DF2 on the structures' mesh, the route passes a minimum 1.77 eV under this state, at a depth of -1.2 Å, from which it has to climb 1.08 eV. That minimum would hold the atom, and the top's height wouldn't give the time that this way takes.", "top_over_this_state_eV": {"rev-vdW-DF2": 0.48, "RPBE": 0.47, "BEEF-vdW": 0.46, "r²SCAN+rVV10": 0.51, "range": "0.05 eV, 10% of their mean size"}}, "top_in_rev-vdW-DF2": {"depth_Å": 2.58, "height_over_the_clean_face's_outermost_atoms_Å": -3.42, "nearest_neighbours_Å": {"Si": [1.76, 1.89, 2.04], "Zr": [2.13]}, "bader_charge_e": -2.11, "largest_move_of_a_film_atom_Å": 0.59, "strain_energy_of_the_film_without_its_guests_on_the_structures_mesh_eV": 1.08, "wavenumbers_cm-1": "428 684", "it_and_its_neighbours_Å": "N 0.00 0.00 -3.42; Si 1.68 -0.52 -3.41; Si -1.70 -0.76 -3.09; Si 0.10 1.26 -1.82; Zr -0.99 1.37 -4.72"}, "minima_on_its_two_sides_in_rev-vdW-DF2": {"outer": {"is": "shallow", "depth_Å": 1.86, "eV_against_the_top_on_the_structures_mesh": -0.36}, "inner": {"is": "deep", "depth_Å": 3.12, "eV_against_the_top_on_the_structures_mesh": -0.48}}}}, "notes_on_the_results": {"doubts": ["The shallow state has one of the film's atoms 1.4 Å off its site, so its energy includes that rearrangement."]}, "run_times": ["rev-vdW-DF2 single points on a crystal at several volumes in VASP (6 atoms): 877 s on 16 vCPUs (AMD EPYC).", "RPBE single points on a crystal at several volumes in VASP (6 atoms): 248 s on 16 vCPUs (Intel Xeon).", "BEEF-vdW single points on a crystal at several volumes in VASP (6 atoms): 932 s on 16 vCPUs (Intel Xeon).", "r²SCAN+rVV10 single points on a crystal at several volumes in VASP (6 atoms): 2,069 s on 16 vCPUs (AMD EPYC).", "a search with the learned potential PET-MAD, 6 runs (48 to 49 atoms): 15 to 2,909 s each on 16 vCPUs (AMD EPYC).", "rev-vdW-DF2 relaxation of a slab in VASP, with the learned potential PET-MAD choosing the steps, 16 runs (48 to 49 atoms): 288 to 1,611 s each on 16 vCPUs (AMD EPYC, Intel Xeon).", "rev-vdW-DF2 single point on a slab in VASP, with Bader's charges by critic2, 9 runs (48 to 49 atoms): 343 to 785 s each on 16 vCPUs (AMD EPYC, Intel Xeon).", "RPBE, BEEF-vdW and r²SCAN+rVV10 single points on a slab in VASP, 6 runs (48 to 49 atoms): 1,363 to 3,833 s each on 16 vCPUs (AMD EPYC, Intel Xeon).", "rev-vdW-DF2 test for spin in VASP (48 atoms): 939 s on 16 vCPUs (AMD EPYC).", "rev-vdW-DF2 test for spin, force constants of a guest, and single point without it in VASP, 5 runs (49 atoms): 1,668 to 2,381 s each on 16 vCPUs (AMD EPYC).", "rev-vdW-DF2 search for a saddle in VASP, with the learned potential PET-MAD choosing the steps, 9 runs (49 atoms): 673 to 1,628 s each on 16 vCPUs (AMD EPYC, Intel Xeon).", "rev-vdW-DF2 relaxations from a saddle's two sides in VASP, with the learned potential PET-MAD choosing the steps, 2 runs (49 atoms): 1,739 to 2,826 s each on 16 vCPUs (AMD EPYC, Intel Xeon).", "rev-vdW-DF2 relaxation of a molecule, and its single points in four functionals, in VASP, 2 runs (2 to 4 atoms): 132 to 197 s each on 16 vCPUs (AMD EPYC, Intel Xeon)."]}